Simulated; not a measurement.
{"formula": "BaNi6As2", "space_group": "P4/mmm", "property": "electric field gradients and quadrupole couplings", "method": {"name": "r²SCAN", "program": "our DFT code", "known_error": "In our tests on 74 crystals, none a known magnet or with a U, 83 quadrupole couplings lay typically 10% from the measured ones, but small ones can be far off, and in four salts with nearly degenerate d orbitals Fe's Mössbauer splittings were mostly 1.6 to 3 times too large."}, "notes": ["The gradients are for atoms at rest. Vzz is the tensor's principal value of largest size. A coupling is the size of eQVzz/h, for the isotope's tabulated quadrupole moment Q (Stone, IAEA, INDC(NDS)-0833, 2021). A site's number counts its element's sites in the structure's order.", "The gradients are those of the magnetic state, whose order, uneven filling of the orbitals or slight distortion can give a site a gradient or an asymmetry that the structure's symmetry forbids. Where it makes a site's atoms differ, the largest is given. An NQR line leaves out the hyperfine field of that order, which would split it.", "The remaining notes are on the crystal's structure and ground state.", "r²SCAN can give a metal moments that are too large, or that the real one lacks, and can choose the wrong order."], "caution": "Some of these results are doubtful; see the notes after them.", "values": {"sites": {"Ba": {"Vzz_1e21_V_per_m2": -9.19, "asymmetry": 0.0, "isotope": "137Ba", "quadrupole_coupling_size_MHz": 52.4, "highest_NQR_line_MHz": 26.2}, "Ni1": {"Vzz_1e21_V_per_m2": -3.95, "asymmetry": 0.0, "isotope": "61Ni", "quadrupole_coupling_size_MHz": 15.5, "highest_NQR_line_MHz": 7.74}, "Ni2": {"Vzz_1e21_V_per_m2": 1.73, "asymmetry": 0.0, "isotope": "61Ni", "quadrupole_coupling_size_MHz": 6.76, "highest_NQR_line_MHz": 3.38}, "Ni3": {"Vzz_1e21_V_per_m2": 0.98, "asymmetry": 0.5, "isotope": "61Ni", "quadrupole_coupling_size_MHz": 3.84, "highest_NQR_line_MHz": 2.0}, "As": {"Vzz_1e21_V_per_m2": 2.64, "asymmetry": 0.0, "Vzz_axis": "along c (towards a neighbouring Ni)", "isotope": "75As", "quadrupole_coupling_size_MHz": 19.9, "highest_NQR_line_MHz": 9.94}}}, "structure": {"cell": {"a": 4.014, "c": 8.825}, "sites": [["Ba", "1a", 0, 0, 0], ["Ni", "1b", 0, 0, 0.5], ["Ni", "1d", 0.5, 0.5, 0.5], ["Ni", "4i", 0, 0.5, 0.3467], ["As", "2h", 0.5, 0.5, 0.2146]], "relaxed_in": "r²SCAN", "starting_structure": "a calculated one from the Alexandria database"}, "ground_state": {"method": "r²SCAN", "program": "our DFT code", "energy_above_hull_meV_per_atom": 83, "magnetic_order": "ferromagnetic", "kind_of_order_is_decided_in_this_method": false}, "notes_on_the_results": {"notes": ["By Löwdin's projections, As's p orbital along the axis of Vzz holds 1.27 electrons, and the two across it 1.31 each on average. These counts move charge from anions to cations, so they compare only between sites with like neighbours, and to about 0.03 electron. In our tests an imbalance of under 0.2 electron followed the gradient poorly.", "The gradient at Ni1, Ni2 and Ni3 is less sure than the known error says. In our repeats of gradients over 0.3 × 10²¹ V/m² that passed our other checks, our DFT code's and VASP's sizes differed by over a quarter at 17 of 48 sites of Ni and 12 of 44 of Ir, against 4% of all others.", "At Ba, Ni1, Ni2 and Ni3, a coarser mesh of k-points may change the gradient by up to a quarter, or by 0.04 × 10²¹ V/m² where it is small.", "The remaining notes are on the crystal's structure and ground state.", "The magnetic order is undecided, since the lowest states are too close to rank with confidence."]}, "run_times": {"this_property": ["Our DFT code, r²SCAN single point with electric field gradients, 2 runs (9 atoms, spin-polarised): 52 s (1,210 k-points) and 67 s (2,700 k-points) on 16 vCPUs (AMD EPYC).", "Our DFT code, r²SCAN single point (9 atoms, 576 k-points, spin-polarised): 2.1 min on 4 vCPUs (Intel Xeon).", "Together these used 40 vCPU-minutes."]}}